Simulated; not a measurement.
{"material": "Sb(0001) on Si-ended CoSi(111) (FeSi structure)", "family": "metal films on silicides and a germanide", "design": {"metal": "Sb(0001)", "substrate": "CoSi(111):Si"}, "interface": "Sb(0001) on Si-ended CoSi(111) (FeSi structure)", "metal_structure": "α-arsenic", "model": "A clean film on a clean face, at 0 K. It is strained to a common cell with at least six of its atoms to a layer, and never to a smaller one or a multiple of that, even where the two lattices match, so it usually meets the face at many different sites. The work of adhesion is the work to part them, or twice the metal's surface energy if that is less. The contact angle follows from it by the Young–Dupré equation.", "method": "r²SCAN+rVV10 with PAW at 450 eV, in the DFT code. The learned potential PET-MAD searched for the face's reconstruction and the film's placing, and DFT relaxed the lowest that it found, with the ceramic's lower half held and the film's outer layers rigid. There is no dipole correction. The metal's surface energy is for the film's own strain, by r²SCAN+rVV10, with its own PAW datasets and a smooth cutoff centred on 300 eV. The crystal was strained in the plane as the film is, and its planes' spacing was relaxed. A slab of eight such planes, with one cell in the plane and so no room to reconstruct, was relaxed, and counted from that crystal. With no strain that method gives 0.29 J/m², against 0.30 at 450 eV in the DFT code. Each material's crystal, the ceramic's surface energy and an insulator's band edges were calculated once beforehand, and aren't among this design's timed runs. The crystals and edges are from the DFT code, and a surface energy whose method isn't given above is from the DFT code.", "check_against_measurements": {"summary": "No measurement of wetting was found for these crystals, so the values are unchecked. On insulating oxides and halides, the same method's changes were 0.73 J/m² off, against 0.84 for predicting none.", "properties": {}}, "warnings": ["This face's ending names its highest atoms, or an ionic crystal's highest cation, which needn't make up its whole outer plane."], "caution": "Some of these results are doubtful; see the notes after them.", "work_of_adhesion_J_per_m2": 0.43, "work_to_part_J_per_m2": 1.49, "work_to_part_before_sides_relax_J_per_m2": 2.39, "work_to_part_by_PET_MAD_J_per_m2": 1.09, "given_back_as_sides_relax_J_per_m2": {"film": 0.76, "ceramic": 0.14}, "contact_angle_degrees": 0, "metal_surface_energy_J_per_m2": 0.22, "ceramic_surface_energy_mean_of_both_faces_J_per_m2": 2.83, "first_layer_above_highest_ceramic_atom_angstrom": 1.49, "first_layer_to_nearest_ceramic_atom": {"Sb–Co": {"least_angstrom": 2.4, "mean_angstrom": 2.7, "film_atoms": 9, "film_atoms_near_the_least": 7, "near_means_within_angstrom": 0.35}, "Sb–Si": {"least_angstrom": 2.63, "mean_angstrom": 3.11, "film_atoms": 9, "film_atoms_near_the_least": 3, "near_means_within_angstrom": 0.35}}, "in_the_top_angstrom_of_a_cell_of_the_bare_face": "1 Si and 3 Co", "area_angstrom2": 132.7, "film_principal_strains": [-0.0468, -0.0468], "angle_as_laid_between_film_shortest_in_plane_bond_and_face_shortest_repeat_degrees": 0.0, "k_mesh": [3, 3, 1], "crystals": ["CoSi is indexed in P213, with a = 4.376 Å, as DFT relaxed it. It started from the Crystallography Open Database's entry 1010036, which PET-MAD relaxed first.", "Sb is indexed in R-3m, with a = 4.328 Å, c = 11.344 Å, as DFT relaxed it. It started from the Crystallography Open Database's entry 9009655, which PET-MAD relaxed first."], "structure_relaxed_by_PET_MAD": {"cell_angstrom": [[12.376, 0.0, 0.0], [6.188, 10.718, 0.0], [0.0, 0.0, 32.312]], "elements": ["Co", "Co", "Co", "Co", "Si", "Si", "Si", "Si", "Si", "Si", "Si", "Si", "Si", "Si", "Si", "Si", "Co", "Co", "Co", "Co", "Co", "Co", "Co", "Co", "Co", "Co", "Co", "Co", "Si", "Si", "Si", "Si", "Co", "Co", "Co", "Co", "Si", "Si", "Si", "Si", "Si", "Si", "Si", "Si", "Si", "Si", "Si", "Si", "Co", "Co", "Co", "Co", "Co", "Co", "Co", "Co", "Co", "Co", "Co", "Co", "Si", "Si", "Si", "Si", "Co", "Co", "Co", "Co", "Si", "Si", "Si", "Si", "Si", "Si", "Si", "Si", "Si", "Si", "Si", "Si", "Co", "Co", "Co", "Co", "Co", "Co", "Co", "Co", "Co", "Co", "Co", "Co", "Si", "Si", "Si", "Si", "Co", "Co", "Co", "Co", "Si", "Si", "Si", "Si", "Si", "Si", "Si", "Si", "Si", "Si", "Si", "Si", "Co", "Co", "Co", "Co", "Co", "Co", "Co", "Co", "Co", "Co", "Co", "Co", "Si", "Si", "Si", "Si", "Sb", "Sb", "Sb", "Sb", "Sb", "Sb", "Sb", "Sb", "Sb", "Sb", "Sb", "Sb", "Sb", "Sb", "Sb", "Sb", "Sb", "Sb", "Sb", "Sb", "Sb", "Sb", "Sb", "Sb", "Sb", "Sb", "Sb", "Sb", "Sb", "Sb", "Sb", "Sb", "Sb", "Sb", "Sb", "Sb", "Sb", "Sb", "Sb", "Sb", "Sb", "Sb", "Sb", "Sb", "Sb", "Sb", "Sb", "Sb", "Sb", "Sb", "Sb", "Sb", "Sb", "Sb"], "positions_angstrom": [[6.187, 3.572, 5.5], [9.281, 8.931, 5.5], [12.375, 3.572, 5.5], [15.469, 8.931, 5.5], [3.705, 0.265, 5.999], [6.799, 5.624, 5.999], [9.893, 0.265, 5.999], [12.987, 5.624, 5.999], [4.104, 3.075, 5.998], [7.198, 8.434, 5.998], [10.292, 3.075, 5.998], [13.386, 8.434, 5.998], [1.471, 2.016, 5.998], [4.565, 7.375, 5.998], [7.659, 2.016, 5.998], [10.753, 7.375, 5.998], [5.493, 1.392, 6.777], [8.587, 6.751, 6.777], [11.681, 1.392, 6.777], [14.775, 6.751, 6.777], [8.422, 4.06, 6.777], [11.516, 9.419, 6.777], [14.61, 4.06, 6.777], [17.704, 9.419, 6.777], [4.648, 5.263, 6.778], [7.742, 10.622, 6.778], [10.836, 5.263, 6.778], [13.93, 10.622, 6.778], [6.188, 3.572, 7.635], [9.282, 8.931, 7.635], [12.376, 3.572, 7.635], [15.47, 8.931, 7.635], [3.094, 1.786, 7.872], [6.188, 7.145, 7.872], [9.282, 1.786, 7.872], [12.376, 7.145, 7.872], [3.674, 3.917, 8.521], [6.769, 9.276, 8.521], [9.863, 3.917, 8.521], [12.957, 9.276, 8.521], [0.957, 1.223, 8.521], [4.052, 6.582, 8.521], [7.146, 1.223, 8.521], [10.24, 6.582, 8.521], [4.649, 0.217, 8.521], [7.743, 5.576, 8.521], [10.837, 0.217, 8.521], [13.931, 5.576, 8.521], [5.541, 4.988, 9.318], [8.635, 10.347, 9.318], [11.729, 4.988, 9.318], [14.823, 10.347, 9.318], [5.286, 2.304, 9.318], [8.38, 7.663, 9.318], [11.474, 2.304, 9.318], [14.568, 7.663, 9.318], [7.737, 3.426, 9.318], [10.831, 8.785, 9.318], [13.925, 3.426, 9.318], [17.019, 8.785, 9.318], [3.094, 1.786, 10.128], [6.188, 7.146, 10.128], [9.282, 1.786, 10.128], [12.376, 7.146, 10.128], [0.0, 0.0, 10.363], [3.094, 5.359, 10.363], [6.188, 0.0, 10.363], [9.282, 5.359, 10.363], [6.763, 2.104, 11.093], [9.866, 7.475, 11.078], [12.955, 2.111, 11.078], [16.05, 7.475, 11.084], [7.159, 4.798, 11.09], [10.268, 10.167, 11.09], [13.351, 4.806, 11.08], [16.442, 10.167, 11.08], [4.634, 3.794, 11.082], [7.729, 9.158, 11.078], [10.813, 3.802, 11.079], [13.912, 9.168, 11.09], [2.425, 3.176, 11.822], [5.526, 8.544, 11.831], [8.604, 3.179, 11.835], [11.724, 8.552, 11.854], [2.219, 0.51, 11.85], [5.312, 5.87, 11.835], [8.389, 0.52, 11.857], [11.491, 5.874, 11.819], [4.641, 1.647, 11.859], [7.727, 7.018, 11.858], [10.822, 1.664, 11.816], [13.92, 7.031, 11.82], [0.028, 0.008, 12.623], [3.098, 5.355, 12.599], [6.215, -0.001, 12.743], [9.258, 5.378, 12.625], [6.172, 3.572, 12.861], [9.281, 8.925, 12.849], [12.368, 3.572, 12.819], [15.482, 8.939, 12.846], [3.693, 0.33, 13.666], [6.729, 5.705, 13.703], [9.869, 0.348, 13.631], [12.939, 5.712, 13.675], [4.045, 3.022, 13.67], [7.142, 8.386, 13.663], [10.233, 2.993, 13.675], [13.402, 8.376, 13.718], [1.557, 2.026, 13.71], [4.669, 7.367, 13.702], [7.714, 2.034, 13.731], [10.836, 7.343, 13.641], [5.507, 1.481, 14.386], [8.607, 6.818, 14.384], [11.73, 1.452, 14.248], [14.857, 6.759, 14.239], [8.351, 4.126, 14.269], [11.486, 9.359, 14.378], [14.513, 4.099, 14.237], [17.638, 9.455, 14.27], [4.624, 5.182, 14.295], [7.757, 10.578, 14.346], [10.852, 5.186, 14.237], [14.034, 10.583, 14.416], [6.234, 3.711, 15.245], [9.339, 8.968, 15.102], [12.376, 3.582, 15.182], [15.553, 8.798, 15.207], [20.098, 7.439, 16.832], [18.774, 4.109, 17.975], [23.208, 12.033, 16.696], [15.837, 7.947, 17.818], [15.375, 5.166, 16.245], [18.134, 10.811, 16.245], [24.332, 8.396, 16.742], [21.958, 5.062, 16.265], [26.921, 11.425, 16.798], [18.186, 6.758, 19.012], [16.1, 3.367, 18.48], [20.811, 10.39, 17.109], [13.306, 6.1, 18.224], [12.47, 3.261, 17.803], [16.58, 10.534, 18.728], [22.448, 7.004, 18.479], [21.984, 3.048, 18.285], [24.822, 10.593, 18.603], [22.553, 9.214, 21.521], [20.49, 5.642, 21.521], [18.427, 2.069, 21.521], [18.427, 9.214, 21.521], [16.364, 5.642, 21.521], [14.302, 2.069, 21.521], [14.302, 9.214, 21.521], [12.239, 5.642, 21.521], [10.176, 2.069, 21.521], [20.49, 8.024, 23.031], [18.427, 4.451, 23.031], [22.553, 11.596, 23.031], [16.364, 8.024, 23.031], [14.302, 4.451, 23.031], [18.427, 11.596, 23.031], [24.615, 8.024, 23.031], [22.553, 4.451, 23.031], [26.678, 11.596, 23.031], [18.427, 6.833, 25.302], [16.364, 3.26, 25.302], [20.49, 10.405, 25.302], [14.302, 6.833, 25.302], [12.239, 3.26, 25.302], [16.364, 10.405, 25.302], [22.553, 6.833, 25.302], [20.49, 3.26, 25.302], [24.615, 10.405, 25.302], [22.553, 9.214, 26.812], [20.49, 5.642, 26.812], [18.427, 2.069, 26.812], [18.427, 9.214, 26.812], [16.364, 5.642, 26.812], [14.302, 2.069, 26.812], [14.302, 9.214, 26.812], [12.239, 5.642, 26.812], [10.176, 2.069, 26.812]]}, "structure_relaxed_by_DFT": {"cell_angstrom": [[12.376, 0.0, 0.0], [6.188, 10.718, 0.0], [0.0, 0.0, 32.312]], "elements": ["Co", "Co", "Co", "Co", "Si", "Si", "Si", "Si", "Si", "Si", "Si", "Si", "Si", "Si", "Si", "Si", "Co", "Co", "Co", "Co", "Co", "Co", "Co", "Co", "Co", "Co", "Co", "Co", "Si", "Si", "Si", "Si", "Co", "Co", "Co", "Co", "Si", "Si", "Si", "Si", "Si", "Si", "Si", "Si", "Si", "Si", "Si", "Si", "Co", "Co", "Co", "Co", "Co", "Co", "Co", "Co", "Co", "Co", "Co", "Co", "Si", "Si", "Si", "Si", "Co", "Co", "Co", "Co", "Si", "Si", "Si", "Si", "Si", "Si", "Si", "Si", "Si", "Si", "Si", "Si", "Co", "Co", "Co", "Co", "Co", "Co", "Co", "Co", "Co", "Co", "Co", "Co", "Si", "Si", "Si", "Si", "Co", "Co", "Co", "Co", "Si", "Si", "Si", "Si", "Si", "Si", "Si", "Si", "Si", "Si", "Si", "Si", "Co", "Co", "Co", "Co", "Co", "Co", "Co", "Co", "Co", "Co", "Co", "Co", "Si", "Si", "Si", "Si", "Sb", "Sb", "Sb", "Sb", "Sb", "Sb", "Sb", "Sb", "Sb", "Sb", "Sb", "Sb", "Sb", "Sb", "Sb", "Sb", "Sb", "Sb", "Sb", "Sb", "Sb", "Sb", "Sb", "Sb", "Sb", "Sb", "Sb", "Sb", "Sb", "Sb", "Sb", "Sb", "Sb", "Sb", "Sb", "Sb", "Sb", "Sb", "Sb", "Sb", "Sb", "Sb", "Sb", "Sb", "Sb", "Sb", "Sb", "Sb", "Sb", "Sb", "Sb", "Sb", "Sb", "Sb"], "positions_angstrom": [[6.187, 3.572, 5.5], [9.281, 8.931, 5.5], [12.375, 3.572, 5.5], [15.469, 8.931, 5.5], [3.705, 0.265, 5.999], [6.799, 5.624, 5.999], [9.893, 0.265, 5.999], [12.987, 5.624, 5.999], [4.104, 3.075, 5.998], [7.198, 8.434, 5.998], [10.292, 3.075, 5.998], [13.386, 8.434, 5.998], [1.471, 2.016, 5.998], [4.565, 7.375, 5.998], [7.659, 2.016, 5.998], [10.753, 7.375, 5.998], [5.493, 1.392, 6.777], [8.587, 6.751, 6.777], [11.681, 1.392, 6.777], [14.775, 6.751, 6.777], [8.422, 4.06, 6.777], [11.516, 9.419, 6.777], [14.61, 4.06, 6.777], [17.704, 9.419, 6.777], [4.648, 5.263, 6.778], [7.742, 10.622, 6.778], [10.836, 5.263, 6.778], [13.93, 10.622, 6.778], [6.188, 3.572, 7.635], [9.282, 8.931, 7.635], [12.376, 3.572, 7.635], [15.47, 8.931, 7.635], [3.094, 1.786, 7.872], [6.188, 7.145, 7.872], [9.282, 1.786, 7.872], [12.376, 7.145, 7.872], [3.674, 3.917, 8.521], [6.769, 9.276, 8.521], [9.863, 3.917, 8.521], [12.957, 9.276, 8.521], [0.957, 1.223, 8.521], [4.052, 6.582, 8.521], [7.146, 1.223, 8.521], [10.24, 6.582, 8.521], [4.649, 0.217, 8.521], [7.743, 5.576, 8.521], [10.837, 0.217, 8.521], [13.931, 5.576, 8.521], [5.541, 4.988, 9.318], [8.635, 10.347, 9.318], [11.729, 4.988, 9.318], [14.823, 10.347, 9.318], [5.286, 2.304, 9.318], [8.38, 7.663, 9.318], [11.474, 2.304, 9.318], [14.568, 7.663, 9.318], [7.737, 3.426, 9.318], [10.831, 8.785, 9.318], [13.925, 3.426, 9.318], [17.019, 8.785, 9.318], [3.094, 1.786, 10.128], [6.188, 7.146, 10.128], [9.282, 1.786, 10.128], [12.376, 7.146, 10.128], [0.0, 0.0, 10.363], [3.094, 5.359, 10.363], [6.188, 0.0, 10.363], [9.282, 5.359, 10.363], [6.764, 2.102, 11.094], [9.874, 7.474, 11.073], [12.957, 2.11, 11.08], [16.053, 7.47, 11.08], [7.166, 4.803, 11.086], [10.271, 10.17, 11.084], [13.351, 4.811, 11.077], [16.44, 10.173, 11.074], [4.632, 3.791, 11.078], [7.725, 9.158, 11.067], [10.808, 3.806, 11.079], [13.91, 9.171, 11.089], [2.436, 3.177, 11.833], [5.536, 8.551, 11.839], [8.611, 3.183, 11.844], [11.738, 8.557, 11.869], [2.214, 0.517, 11.854], [5.312, 5.875, 11.839], [8.381, 0.528, 11.868], [11.482, 5.882, 11.833], [4.636, 1.637, 11.867], [7.727, 7.018, 11.871], [10.821, 1.658, 11.823], [13.918, 7.025, 11.823], [0.021, 0.009, 12.623], [3.107, 5.354, 12.597], [6.213, 0.008, 12.727], [9.259, 5.393, 12.634], [6.176, 3.579, 12.852], [9.283, 8.927, 12.825], [12.373, 3.578, 12.823], [15.486, 8.936, 12.84], [3.694, 0.323, 13.645], [6.749, 5.702, 13.674], [9.876, 0.337, 13.623], [12.942, 5.702, 13.668], [4.061, 3.036, 13.659], [7.158, 8.408, 13.651], [10.238, 3.009, 13.656], [13.413, 8.388, 13.695], [1.555, 2.034, 13.698], [4.665, 7.366, 13.675], [7.701, 2.044, 13.728], [10.819, 7.354, 13.647], [5.507, 1.495, 14.394], [8.595, 6.829, 14.432], [11.726, 1.469, 14.247], [14.842, 6.755, 14.232], [8.361, 4.118, 14.274], [11.497, 9.379, 14.382], [14.535, 4.104, 14.256], [17.64, 9.446, 14.274], [4.645, 5.198, 14.302], [7.743, 10.595, 14.36], [10.857, 5.188, 14.262], [14.045, 10.579, 14.418], [6.242, 3.714, 15.234], [9.364, 8.984, 15.079], [12.391, 3.58, 15.17], [15.544, 8.808, 15.199], [20.073, 7.48, 16.792], [18.765, 4.03, 17.998], [23.165, 12.02, 16.642], [15.825, 7.843, 17.808], [15.428, 5.24, 16.234], [18.148, 10.836, 16.218], [24.384, 8.429, 16.683], [21.911, 5.022, 16.262], [26.898, 11.475, 16.726], [18.238, 6.678, 18.938], [16.053, 3.361, 18.43], [20.825, 10.366, 17.123], [13.196, 6.082, 18.275], [12.523, 3.248, 17.794], [16.56, 10.516, 18.608], [22.509, 7.008, 18.414], [22.058, 3.018, 18.337], [24.816, 10.614, 18.52], [22.557, 9.181, 21.438], [20.494, 5.608, 21.438], [18.432, 2.036, 21.438], [18.432, 9.181, 21.438], [16.369, 5.608, 21.438], [14.306, 2.036, 21.438], [14.306, 9.181, 21.438], [12.244, 5.608, 21.438], [10.181, 2.036, 21.438], [20.494, 7.99, 22.949], [18.432, 4.418, 22.949], [22.557, 11.563, 22.949], [16.369, 7.99, 22.949], [14.306, 4.418, 22.949], [18.432, 11.563, 22.949], [24.62, 7.99, 22.949], [22.557, 4.418, 22.949], [26.683, 11.563, 22.949], [18.432, 6.8, 25.22], [16.369, 3.227, 25.22], [20.494, 10.372, 25.22], [14.306, 6.8, 25.22], [12.244, 3.227, 25.22], [16.369, 10.372, 25.22], [22.557, 6.8, 25.22], [20.494, 3.227, 25.22], [24.62, 10.372, 25.22], [22.557, 9.181, 26.73], [20.494, 5.608, 26.73], [18.432, 2.036, 26.73], [18.432, 9.181, 26.73], [16.369, 5.608, 26.73], [14.306, 2.036, 26.73], [14.306, 9.181, 26.73], [12.244, 5.608, 26.73], [10.181, 2.036, 26.73]]}, "work_of_adhesion_is_capped": "The calculated work to part is larger than the metal's own work of cohesion, so the work of adhesion is the latter. The work to part is the interface's, and a margin of under about 0.1 J/m² doesn't settle which would break first.", "notes_on_the_results": {"warnings": ["The first layer's atoms have moved sideways against one another by 0.7 Å in rms, so that layer has turned or rearranged under the rest of the film, and the results are for that structure. In PET-MAD this placing takes 1.09 J/m² to part, against a median of 1.07 for all 16.", "To fit the cell, the film's area is reduced by over 5%. The metal's surface energy is that strained film's. The comparison with measurements used unstrained ones, so it doesn't test this one.", "The work to part, the contact angle and any cap on the work of adhesion are the strained film's too. A thick film or a drop would shed the strain, and its values would need a less strained cell.", "In every placing that PET-MAD tried, some atom left its layer, so this interface is not abrupt."]}, "run_times": ["search of a film's placings with PET-MAD (182 atoms): 253 s on 16 vCPUs (AMD EPYC).", "r²SCAN+rVV10 relaxation of a slab (182 atoms): 516 s on 60 vCPUs (AMD EPYC).", "r²SCAN+rVV10 relaxation of a slab, 5 runs (54 to 128 atoms): 147 to 1,414 s each on 16 vCPUs (AMD EPYC, Intel Xeon).", "r²SCAN+rVV10 relaxation of a metal's crystal and slab, 2 runs (8 atoms): 34 to 67 s each on 16 vCPUs (Intel Xeon)."]}